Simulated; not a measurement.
{"series": "AlClI* → AlI* + Cl*, on the clean faces of conductors", "what_changes": "the face", "about": "These values are gathered from the members' own records, and the series may have further members that aren't given here. A pair of members is compared in the methods that have both. The methods disagree on it if two put it in opposite orders, each by more than any stated margin, and it's otherwise too close to tell if one is within that margin. Signs are counted likewise. A percentage is null where the mean size is within the margin. Agreement between methods doesn't show that they're right.", "quantities": [{"quantity": "the reaction's energy, in eV", "methods_and_checks": ["Plane-wave PAW DFT. rev-vdW-DF2 made the structures and vibrations, from starts that learned potentials proposed, and r²SCAN+rVV10, optB88-vdW and RPBE are single points on those structures. optB88-vdW is close kin to rev-vdW-DF2, so their agreement shows little, and RPBE has no dispersion, so it binds large fragments too weakly. A star marks what is adsorbed. Each fragment is alone in its cell on a clean face, where a film that grows is crowded and rough. Energies are electronic, with no zero-point energy unless they say so. Against 9 binding energies of H, O and small molecules on Ru, Rh and Ir, derived from measurements, the mean absolute error was 0.33 eV (29% of the mean size) in rev-vdW-DF2, 0.49 (43%) in r²SCAN+rVV10, 0.33 (29%) in optB88-vdW and 0.29 (25%) in RPBE. In rev-vdW-DF2, all of them were too strong. RPBE's error is mostly that of NH₃ and two alkanes, which it binds too weakly or not at all. In rev-vdW-DF2, 7 differences between them of over 0.2 eV (0.61 on average) were 25% off, and 100% had the right sign. So rev-vdW-DF2 missed our pass mark (0.2 eV and 25%, with differences under 50% off and 85% right in sign). Trends between faces are barely tested. No measured case had a halogen, a precursor or a large ligand, or was on Mo or a compound. In all 26 whole reactions that were checked against tabulated enthalpies (of metal halides, carbonyls and RuO₄), all four methods put the way from the gaseous precursor to the film too far uphill, by a mean 1.6 to 1.9 eV a molecule (47% to 57% of the mean size). Their spread doesn't show this error, and how it's shared among the steps is unknown."], "members": [{"member": "Al₃Sc(111)", "rev-vdW-DF2": -0.06, "r²SCAN+rVV10": -0.14, "optB88-vdW": -0.04, "RPBE": -0.1}, {"member": "Al₃Ta(110)", "note": "AlI* moves an atom of the slab by 0.86 Å, so it doesn't simply lie on the face as that was cut.", "rev-vdW-DF2": 0.46, "r²SCAN+rVV10": 0.62, "optB88-vdW": 0.43, "RPBE": 0.46}, {"member": "Al₃Ti(110)", "rev-vdW-DF2": 0.39, "r²SCAN+rVV10": 0.4, "optB88-vdW": 0.38, "RPBE": 0.29}, {"member": "CoAl(110)", "note": "AlClI* is 0.52 eV higher in rev-vdW-DF2 in the lowest pose found with no bond past the usual limit.", "rev-vdW-DF2": 0.5, "r²SCAN+rVV10": 0.51, "optB88-vdW": 0.47, "RPBE": 0.46}, {"member": "D0₂₃-ZrAl₃(110)", "rev-vdW-DF2": 0.13, "r²SCAN+rVV10": 0.07, "optB88-vdW": 0.13, "RPBE": 0.06}, {"member": "IrAl(110)", "rev-vdW-DF2": 0.31, "r²SCAN+rVV10": 0.3, "optB88-vdW": 0.32, "RPBE": 0.29}, {"member": "NiAl(100)", "rev-vdW-DF2": -0.48, "r²SCAN+rVV10": -0.58, "optB88-vdW": -0.49, "RPBE": -0.61}, {"member": "NiAl(110)", "rev-vdW-DF2": 0.44, "r²SCAN+rVV10": 0.36, "optB88-vdW": 0.48, "RPBE": 0.5}, {"member": "Ni₂Al₃(10-11)", "rev-vdW-DF2": -0.41, "r²SCAN+rVV10": -0.53, "optB88-vdW": -0.38, "RPBE": -0.57}, {"member": "RhAl(110)", "note": "AlClI* has a pose 0.38 eV lower in rev-vdW-DF2 that counts as broken, though its Al–I distance is only 3.52 Å, so its energy depends on where a bond is taken to end.", "rev-vdW-DF2": 0.12, "r²SCAN+rVV10": 0.08, "optB88-vdW": 0.15, "RPBE": 0.17}, {"member": "γ-TiAl(110)", "rev-vdW-DF2": 0.26, "r²SCAN+rVV10": 0.29, "optB88-vdW": 0.25, "RPBE": 0.22}, {"member": "η₂-CuAl(001)", "rev-vdW-DF2": -0.05, "r²SCAN+rVV10": 0.11, "optB88-vdW": -0.11, "RPBE": -0.13}, {"member": "θ-CuAl₂(001)", "rev-vdW-DF2": 0.12, "r²SCAN+rVV10": 0.24, "optB88-vdW": 0.2, "RPBE": 0.15}, {"member": "θ-CuAl₂(101)", "rev-vdW-DF2": -0.02, "r²SCAN+rVV10": -0.12, "optB88-vdW": 0.05, "RPBE": -0.12}]}, {"quantity": "the barrier, as the rise from the reactants to the highest of them, the top and the products, in eV"}]}